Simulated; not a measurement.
{"series": "Loss of Me from InMeₙ(OMe)₃₋ₙ as a radical, in the gas", "what_changes": "the number of Me ligands, n", "about": "These values are gathered from the members' own records, and the series may have further members that aren't given here. A pair of members is compared in the methods that have both. The methods disagree on it if two put it in opposite orders, each by more than any stated margin, and it's otherwise too close to tell if one is within that margin. Signs are counted likewise. A percentage is null where the mean size is within the margin. Agreement between methods doesn't show that they're right.", "quantities": [{"quantity": "the reaction's enthalpy at 298 K, in kJ/mol", "methods_and_checks": ["Single points, in Gaussian bases, on PBE0-D3(BJ) structures, with shared vibrational and spin–orbit terms. CCSD(T) is in a triple-zeta basis, with MP2's correction to quadruple zeta. A member may never have been made. The check that follows covers only the members that are marked as within it. On 36 measured main-group bond enthalpies (nearly all to H, halogens or alkyls, and none of them to Ga or In), ωB97M-V is off by a mean of 10 kJ/mol (3.1%), and passes the marks that were set beforehand."], "members": [{"member": "InMe(OMe)2", "ωB97M-V": 262.9, "PBE0-D3(BJ)": 245.1, "r²SCAN-D4": 222.3, "ωB97M(2)": 263.4, "CCSD(T)": 261.0}, {"member": "InMe2(OMe)", "ωB97M-V": 265.0, "PBE0-D3(BJ)": 250.3, "r²SCAN-D4": 231.2, "ωB97M(2)": 264.4, "CCSD(T)": 260.1}, {"member": "InMe3", "ωB97M-V": 269.9, "PBE0-D3(BJ)": 256.8, "r²SCAN-D4": 239.1, "ωB97M(2)": 270.3, "CCSD(T)": 265.6}], "agreement": {"margin": 4.0, "all methods": {"on_each_member's_sign": {"agree": 3, "disagree": 0}, "on_each_pair's_order": {"agree": 2, "disagree": 0, "too_close_to_tell": 1}}, "PBE0-D3(BJ) against ωB97M-V": {"on_each_member's_sign": {"agree": 3, "disagree": 0}, "on_each_pair's_order": {"agree": 2, "disagree": 0, "too_close_to_tell": 1}, "mean_difference": -15.2, "mean_absolute_difference_as_percent_of_the_mean_size": 5.7, "mean_absolute_difference_in_changes_between_members_as_percent_of_their_mean_size": 67.1}, "r²SCAN-D4 against ωB97M-V": {"on_each_member's_sign": {"agree": 3, "disagree": 0}, "on_each_pair's_order": {"agree": 2, "disagree": 0, "too_close_to_tell": 1}, "mean_difference": -35.1, "mean_absolute_difference_as_percent_of_the_mean_size": 13.2, "mean_absolute_difference_in_changes_between_members_as_percent_of_their_mean_size": 140.0}, "ωB97M(2) against ωB97M-V": {"on_each_member's_sign": {"agree": 3, "disagree": 0}, "on_each_pair's_order": {"agree": 2, "disagree": 0, "too_close_to_tell": 1}, "mean_difference": 0.1, "mean_absolute_difference_as_percent_of_the_mean_size": 0.2, "mean_absolute_difference_in_changes_between_members_as_percent_of_their_mean_size": 15.7}, "CCSD(T) against ωB97M-V": {"on_each_member's_sign": {"agree": 3, "disagree": 0}, "on_each_pair's_order": {"agree": 2, "disagree": 0, "too_close_to_tell": 1}, "mean_difference": -3.7, "mean_absolute_difference_as_percent_of_the_mean_size": 1.4, "mean_absolute_difference_in_changes_between_members_as_percent_of_their_mean_size": 42.9}}}, {"quantity": "the length of the bond that breaks, in Å", "methods_and_checks": ["Relaxed in PBE0-D3(BJ), in the DFT code. On 33 measured gas-phase bond lengths, PBE0-D3(BJ) is off by a mean of 0.009 Å (0.5%), and passes the marks that were set beforehand."], "members": [{"member": "InMe(OMe)2", "PBE0-D3(BJ)": 2.123}, {"member": "InMe2(OMe)", "PBE0-D3(BJ)": 2.144}, {"member": "InMe3", "PBE0-D3(BJ)": 2.166}]}]}